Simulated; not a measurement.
{"formula": "MgCo3Al2", "space_group": "P4/mmm", "property": "relaxed structure and formation energy", "method": {"name": "r²SCAN", "program": "dft", "known_error": "On magnetic metals in our tests, it missed measured formation enthalpies by 0.08 eV per atom and volumes by 2% on average. Its competing phases and elements may have used any of our builds. Put on one zero, their energies agreed within 0.13 meV per atom in nine of ten, but about one magnetic run in fifty ended in another state."}, "notes": ["A learned potential took the relaxation's first steps, and DFT finished it. No distortion of lower symmetry was looked for, except any that an order of spins or orbitals brings, so the crystal may be unstable against one.", "The hull is built from a list of measured and predicted phases of these elements, in the same method. Most of those were relaxed by a learned potential and then loosely by DFT, which in a few left the potential's cell as it was.", "In our tests the cohesive energies of 22 transition metals missed by 0.4 eV per atom on average, and a compound carries its elements' errors in proportion.", "The states at the Fermi level are averaged over about 0.1 eV.", "A label such as Co1 counts that element's sites, in the structure's order.", "The formation energy is relative to hcp Mg, ferromagnetic fcc Co (lower in r²SCAN than its usual form) and fcc Al.", "Our list of phases has no other structure of this formula, so none was compared.", "r²SCAN puts the magnetic metals Cr, Fe and Co too low in energy beside many of their compounds, so one that has been made can seem unstable, most of all where that element is among its competing phases. In our tests, the formation energies of CoSb, Co₂P, Zr₂Co, HfCo₂, FeGe, FeSi and Cr₃Si lay about 0.1 to 0.2 eV per atom above measured ones, but those of Pt's alloys with Cr or Fe (CrPt₃, FePt, FePt₃ and Fe₃Pt) lay about as far below."], "caution": "Some of these results are doubtful; see the notes after them.", "values": {"formation_energy_eV_per_atom": -0.248, "energy_above_hull_meV_per_atom": 111, "cohesive_energy_eV_per_atom": 4.09, "band_gap_eV": 0.0, "states_at_fermi_level_per_eV_per_atom": 0.32, "unenhanced_sommerfeld_coefficient_mJ_per_K2_per_mol_of_atoms": 0.75, "density_g_per_cm3": 5.87, "volume_Å3_per_atom": 12.02, "magnetic_order": "antiferromagnetic", "kind_of_order_is_decided_in_this_method": true, "net_moment_μB_per_formula_unit": 0.0, "dimensions_of_bonding": 3, "is_polar": false, "nearest_neighbours_Å": {"Co–Al": 2.42, "Mg–Co": 2.6}, "neighbours": {"Mg": "8 Co at 2.60 Å, 4 Mg at 2.86 Å and 2 Al at 2.97 Å", "Co1": "8 Al at 2.48 Å and 6 Co (2 at 2.77 and 4 at 2.86 Å)", "Co2": "4 Al at 2.42 Å, 4 Mg at 2.60 Å and 5 Co (1 at 2.77 and 4 at 2.86 Å)", "Al": "8 Co (4 at 2.42 and 4 at 2.48 Å), 5 Al (4 at 2.86 and 1 at 2.87 Å) and 1 Mg at 2.97 Å"}, "lowest_mixture_of_other_formulas": [{"formula": "CoAl", "space_group": "Pm-3m", "share_of_atoms": 0.667, "formation_energy_eV_per_atom": -0.537, "structure_is_from": "the Materials Project"}, {"formula": "Co", "share_of_atoms": 0.167}, {"formula": "Mg", "share_of_atoms": 0.167}], "energy_above_that_mixture_meV_per_atom": 111}, "structure": {"cell": {"a": 2.861, "c": 8.811}, "sites": [["Mg", "1a", 0, 0, 0], ["Co", "1d", 0.5, 0.5, 0.5], ["Co", "2h", 0.5, 0.5, 0.1859], ["Al", "2g", 0, 0, 0.3374]], "relaxed_in": "r²SCAN", "before_relaxation": {"source": "a calculated one from the Alexandria database", "space_group": "P4/mmm", "cell": {"a": 2.892, "c": 8.807}, "sites": [["Mg", "1a", 0, 0, 0], ["Co", "1d", 0.5, 0.5, 0.5], ["Co", "2h", 0.5, 0.5, 0.1863], ["Al", "2g", 0, 0, 0.3365]]}}, "notes_on_the_results": {"notes": ["DFT often gives a metal weak moments that the real one lacks, so this one's may not be real."]}, "run_times": {"relaxation_and_ground_state": ["The learned potential PET-OMat, first guess at the structure, which DFT may not use (6 atoms): 8 s on 4 vCPUs (AMD EPYC).", "r²SCAN single point, 20 runs: from 5 s (6 atoms, 432 k-points, light settings) to 26 s (12 atoms, 256 k-points, spin-polarised, light settings) on 4 vCPUs (AMD EPYC), summing to 4.1 min.", "r²SCAN single point, 3 runs (12 atoms, 576 k-points, spin-polarised): 9 to 19 s each on 16 vCPUs (AMD EPYC), summing to 47 s.", "r²SCAN relaxation, 2 runs (6 atoms, 486 k-points, 5 steps): 10 to 15 s each on 4 vCPUs (AMD EPYC).", "r²SCAN relaxation, 2 runs (12 atoms, spin-polarised, 5 steps): 9 s (243 k-points) and 15 s (576 k-points) on 16 vCPUs (AMD EPYC).", "r²SCAN single point with band energies (12 atoms, 576 k-points, bands at 157 k-points, spin-polarised): 16 s on 16 vCPUs (AMD EPYC).", "Together these used 42 vCPU-minutes."]}}